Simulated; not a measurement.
{"formula": "Nb2WZn", "space_group": "P4/mmm", "property": "optical response and colour of a metal", "method": {"name": "r²SCAN", "program": "dft", "known_error": "In our tests on 21 metals, its reflectance near 633 nm missed the measured one by 4 percentage points in the median, but by 19 to 28 in copper, TiN and AuAl₂, and in an earlier test by 38 in VN."}, "notes": ["The spectrum is that of independent particles, without local fields or spin–orbit coupling. The free electrons' damping isn't calculated, but taken as 0.1 eV. The transitions between bands are smeared by 0.1 eV, and their lifetimes, which would smooth peaks and dips, are left out.", "A reflectance is a flat surface's at normal incidence, and the colour is that of its mirror reflection in daylight. They and ε are means over polarisations. The film is free-standing and has that mean ε, and the sunlight is AM1.5G. The sphere is far smaller than the wavelength, and a value for a range is a mean over photon energy.", "The lowest plasmon is taken as the first energy at which ε₁ rises through zero with an ε₂ under 2, or under 5 if that zero is sharp. The strongest peak of energy loss can lie far higher. Over 8 eV ε₁ often grazes zero, so the plasmon can be many eV wide, and another zero could have counted. Its energy hasn't been tested against measurement."], "values": {"unscreened_plasma_energy_of_free_electrons_eV": 3.73, "least_unscreened_plasma_energy_over_polarisations_eV": 3.49, "polarisation_of_plasmon_and_onset": "none, as they are those of the mean ε", "lowest_plasmon_eV": 20.81, "interband_onset_eV": null, "reflectance_percent": {"450 nm": 56, "550 nm": 56, "633 nm": 60, "650 nm": 59}, "permittivity_at_633_nm": {"ε1": 2.5, "ε2": 32}, "interband_ε2": {"0.5 eV": 53, "0.75 eV": 43, "1 eV": 49, "1.25 eV": 45, "1.5 eV": 40, "2 eV": 32, "3 eV": 22, "5 eV": 13}, "colour_CIELAB": {"L*": 81, "a*": 3, "b*": 2, "C*": 3}, "sunlight_absorbed_by_an_opaque_piece_percent": 39, "daylight_through_a_10_nm_film_percent": 16, "width_of_hyperbolic_range_eV": 0.0, "absorption_of_a_small_sphere_in_water_um2_per_um3": {"400 to 700 nm": 10, "700 to 1350 nm": 3.3}, "mean_interband_ε2_from_800_to_2500_nm": 45}, "structure": {"cell": {"a": 3.285, "c": 6.107}, "sites": [["Nb", "2g", 0, 0, 0.2492], ["W", "1c", 0.5, 0.5, 0], ["Zn", "1d", 0.5, 0.5, 0.5]], "relaxed_in": "r²SCAN", "starting_structure": "a calculated one from the Alexandria database"}, "ground_state": {"method": "r²SCAN", "program": "dft", "energy_above_hull_meV_per_atom": 85, "magnetic_order": "none"}, "notes_on_the_results": {"notes": ["The free electrons' plasma energy is 3.73 eV (3.8 across c and 3.5 along c). The mean ε₁ first rises through zero at 0.58 eV, but with an ε₂ of 55 that is too damped to count as a plasmon. The lowest zero that is sharp, or has little loss, is the plasmon at 20.81 eV.", "The mean ε₂ of the transitions between bands is already over 1 at 0.3 eV, the lowest energy that is looked at, so no onset is given. A clear window, in which it stays under 1 just above the plasmon, is looked for only where the plasmon lies under 5 eV.", "At 633 nm, depending on the polarisation, it reflects 59% across c and 61% along c, a contrast of 2 points.", "The absorption of a small sphere of it in water has no strong, clear peak between 0.5 and 5 eV, but rises to 41 μm² per μm³ by 5 eV. The sphere's plasmon needs ε₁ near −3.5 and a small ε₂.", "From 2.46 eV to 2.97 eV, ε₁ is negative for one polarisation and positive for another, and that is the widest of several such stretches. But to count as hyperbolic it has to be larger in size than ε₂ in both, and no such range is 0.05 eV wide. Within that stretch it comes nearest at 2.90 eV, where ε is −3.1 + 20i across c and 5.0 + 29i along c."]}, "run_times": {"this_property": ["r²SCAN single point with independent-particle optics (4 atoms, 968 k-points, 484-point k-mesh for the optics, 64 bands, k·p interpolation between the k-points): 48 s on 4 vCPUs (Intel Xeon)."]}}